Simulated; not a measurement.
{"formula": "La4NiSi3", "space_group": "Pmm2", "property": "surface energy and work function", "of": {"face": "(0 1 0)", "terminations": ["La2NiSi, with La2Si2 at 2.23 Å beneath it as cut", "La2Si2, with La2NiSi at 2.23 Å beneath it as cut"]}, "method": {"name": "r²SCAN on a slab", "program": "dft", "known_error": "In our r²SCAN tests on four faces of Fe and Ni, work functions were 0.25 to 1.0 eV too low, and Fe's mean surface energy matched measurement; other magnets' are untested."}, "notes": ["The slab was started in the crystal's magnetic order, and no other was tried at the face.", "The surface stress is rough: in our test on one face of a metal, it went from 0.8 to 1.9 N/m with the mesh and the thickness.", "The slab's two sides differ, so its energy and stress are their means, and any pair of numbers is in the order of the terminations.", "The slab is bare and stoichiometric. A learned potential (PET-OMat) chose its cut and starting positions, from which r²SCAN relaxed it, with its middle held. A reconstruction may have been missed, and no other thickness was tried."], "caution": "The crystal's structure or ground state is in some doubt; see the notes after the results.", "structure": {"cell": {"a": 4.075, "b": 4.456, "c": 11.192}, "sites": [["La", "1a", 0, 0, 0], ["La", "1b", 0, 0.5, 0.4891], ["La", "1c", 0.5, 0, 0.7093], ["La", "1d", 0.5, 0.5, 0.2162], ["Ni", "1a", 0, 0, 0.3053], ["Si", "1b", 0, 0.5, 0.7884], ["Si", "1c", 0.5, 0, 0.4102], ["Si", "1d", 0.5, 0.5, 0.9197]], "relaxed_in": "r²SCAN", "starting_structure": "a calculated one from the Alexandria database", "slab": {"atoms": 24, "thickness_A": 13.4, "surface_cell": {"a": 4.08, "b": 11.19, "gamma": 90.0}}}, "values": {"mean_surface_energy_J_per_m2": 1.14, "work_function_eV": [3.22, 3.29], "mean_tensile_surface_stress_averaged_over_directions_N_per_m": 0.8, "outer_atoms_move_out_from_slab_middle_A": [{"La": {"least": -0.1, "greatest": 0.0}, "Ni": -0.39, "Si": -0.1}, {"La": {"least": -0.32, "greatest": -0.01}, "Si": -0.11}]}, "ground_state": {"method": "r²SCAN", "program": "dft", "energy_above_hull_meV_per_atom": 79, "magnetic_order": "ferromagnetic", "kind_of_order_is_decided_in_this_method": false}, "notes_on_the_results": {"notes": ["Relaxing forms new La–Ni bonds of 2.60 Å in place of severed ones.", "The cut breaks 19.7 La–Si (3.11 to 3.25 Å), 8.8 La–La (3.87 to 3.90 Å) and 6.6 La–Ni (3.03 to 3.18 Å) bonds per nm², for the two new faces together.", "The remaining notes are on the crystal's structure and ground state.", "The magnetic order is undecided, since a rougher run with opposed spins, which are slight within the atomic spheres, ended near or below parallel spins and wasn't followed up. DFT often gives a metal weak moments that the real one lacks, so this one's may not be real."]}, "run_times": {"this_property": ["The learned potential PET-OMat, first guess at the structure, which DFT may not use (8 atoms): 7 s on 4 vCPUs (AMD EPYC).", "The learned potential PET-OMat, screening and relaxations of candidate slabs, 3 runs (at most 96 atoms): from 35 s (1 face) to 1.9 min (12 faces) on 16 vCPUs, summing to 3.2 min.", "r²SCAN relaxation in a fixed cell, 5 runs (spin-polarised, cell with vacuum): from 23 s (8 atoms, 81 k-points, 4 steps) to 9.1 min (24 atoms, 36 k-points, 8 steps) on 16 vCPUs (Intel Xeon), summing to 23 min.", "r²SCAN single point, 8 runs (spin-polarised): from 46 s (8 atoms, 182 k-points, cell with vacuum) to 8.1 min (24 atoms, 70 k-points, cell with vacuum) on 16 vCPUs, summing to 27 min.", "Together these used 14 vCPU-hours.", "These runs were for 5 cuts of its faces together."]}}